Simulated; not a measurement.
{"formula": "AlSb", "crystal": "AlSb", "space_group": "F-43m", "property": "how much a point defect lowers the lattice thermal conductivity", "of": {"defect": "P on Al's site", "site": "4a (0, 0, 0)", "charge": 0, "unpaired_electrons": 0, "guest's_distance_from_that_site_in_r²SCAN_Å": 0.0, "masses_amu": {"P": 31.0, "Al": 27.0}, "1e20_per_cm3_as_percent_of_the_atoms": 0.3}, "series": ["Defects on Al's site in AlSb, at a charge of 0, as scatterers of heat", "P on Al's site in AlSb, at each charge, as a scatterer of heat", "P on Al's site in different crystals, at a charge of 0, as a scatterer of heat"], "method": {"programs": "VASP 6.6.1 for the forces, phono3py 4.13 for three-phonon scattering and the Boltzmann equation, FourPhonon 1.3 for four-phonon scattering, and our own scripts for the sum over the three lowest branches, isotope scattering (by Tamura's formula), relaxations, force constants and T-matrix", "steps": ["The defect's spin and starting structure were taken from a separate search of ours in VASP, among several structures. By that search's energies in r²SCAN+rVV10, set against HSE06's band edges, this is its stable charge for Fermi levels from 0.77 to 1.62 eV above the valence-band top, in a gap of 1.76 eV.", "It was relaxed in r²SCAN in supercells of 64 and 216 sites, and from r²SCAN's structure in HSE06 and in PBEsol in 64, each at that method's own lattice constants. Since one k-point can distort a defect in the small supercell, r²SCAN relaxed it there with 4 symmetric ones, and the force that one alone then leaves was taken out of the other two methods' relaxations. Its distances and stretching constants are given for the large supercell in r²SCAN, and for the small one in the other two.", "In each of those, force constants were calculated for the guest and its first neighbours, and for any far-moved or spin-bearing atoms and their neighbours, by moves of ±0.02 Å, with symmetry used for equivalent atoms. In r²SCAN's small supercell that was done for the nearest 17 atoms, out to about the second neighbours, and every method takes the outer ones' part from there. HSE06 and PBEsol take the change from the small supercell to the large one from r²SCAN. Further out, to about 12 Å, the change in the force constants comes from the defect's strain and the pure crystal's third-order constants.", "Each phonon's rate of scattering is the T-matrix's, which holds to all orders for one defect in an endless crystal (after Mingo and others, 2010). It's averaged over the defect's orientations, multiplied by the concentration, and added to the phonon's other rates. A rate that is given for a frequency is a weighted mean over the phonons within about 12% of it, each scaled to it as the fourth power (or within about 20% and as the square, for the pure crystal's). So near a sharp resonance it can be far from the rate at that very frequency. Mass and bonds interfere, so their separate parts don't add up to the whole. A resonance here is a frequency at which one scattering channel's phase shift rises through an odd multiple of π/2, where that channel scatters as strongly as it can. It may be sharp or very broad, and is counted only if the shift goes on by at least 0.1π before it falls back. The shifts are found with the crystal's spectrum smoothed over about 0.2% of its highest frequency, so a resonance that needs a sharper feature of that spectrum, such as a flat band's edge, isn't counted. In 200 tests on coarser grids of frequencies and wavevectors, 96% gave the same result within 3%. In the others the lowest resonance moved by up to 60%, or was found on only one grid.", "The pure crystal was relaxed in each method, at 0 K and with no thermal expansion. HSE06's was relaxed in r²SCAN with the hybrid's change in the forces and stress added, as found in a supercell of 64 atoms.", "Its harmonic force constants come from moving each atom by ±0.02 Å, in r²SCAN in a supercell of 216 atoms. HSE06's and PBEsol's are those, plus the method's own difference from r²SCAN in 64 atoms. Each supercell has one k-point, away from Γ, and a cutoff of 420 eV. The dipoles' long-range part has VASP's Born charges in PBEsol, and the electronic permittivity in r²SCAN from our DFT code. It's multiplied by 1.05 in HSE06 and 0.91 in PBEsol, as fitted to their distant force constants.", "Its third- and fourth-order constants were fitted to the forces in small, randomly shaken supercells, in r²SCAN and in PBEsol. HSE06 has no fit of its own. It takes r²SCAN's, with the third order multiplied by 1.04, the ratio of the two methods' cubic forces in one shaken supercell.", "The conductivity is the lattice's alone, with three-phonon, four-phonon and natural isotope scattering, and is a mean over directions unless one is named. Relaxation times were summed over a mesh of 29,791 wavevectors, except in the three lowest branches, which our own script summed over 6,000 distinct ones that crowd towards Γ. There the three- and four-phonon rates are interpolated, with the three-phonon ones near Γ calculated on meshes two and four times as fine. For longer waves than were calculated, both are taken to fall as the square of the frequency. What the full solution of the Boltzmann equation adds to the relaxation times' result was taken from a mesh of 9,261 wavevectors, and the tunnelling between branches was added."], "known_error": "This method missed our pass mark against measurements at 300 K. For 11 impurities that give few free carriers, r²SCAN's added thermal resistivity is typically off by a factor of 1.6, either way, where the mark was 1.5. The worst three are off by 2.5 to 3, and the conductivity itself typically by 22%. Of 21 pairs of their samples that differ clearly, 15 are in the right order. A twelfth impurity gave no result. The change in the force constants is cut off beyond the nearest atoms, in every method alike. Against r²SCAN's own forces for a frozen sound wave, on ten dopants, that put the bonds' part of the scattering off by about 10% in the middle of the acoustic band, and by a typical factor of 1.5 (2.7 at worst) at the lowest frequencies tested, either way. Against published calculations of 12 defects, r²SCAN's added resistivity is within 40% for nine. For three shallow dopants it's about two to four times smaller than theirs, which we haven't explained."}, "results": {"r²SCAN": {"mean_conductivity_at_300_K_W_per_m_K": {"pure": 62.6, "1e17 per cm³": 62.2, "1e18 per cm³": 59.4, "1e19 per cm³": 45.1, "1e20 per cm³": 19.3, "1e21 per cm³": 5.34}, "defects_per_cm3_that_lower_it_by": {"a tenth": 2.3e+18, "half": 3.4e+19}, "with_1e20_defects_per_cm3": {"fall_at_300_K_percent": 69, "added_thermal_resistivity_at_300_K_m_K_per_kW": 36, "conductivity_at_300_K_with_part_of_the_scattering_W_per_m_K": {"the change of mass alone": 62.2, "the change of the bonds alone": 19.4}, "other_conductivities_W_per_m_K": {"at 200 K": {"pure": 104, "with_defects": 24.5}, "at 400 K": {"pure": 42.9, "with_defects": 16.0}, "at 600 K": {"pure": 25.1, "with_defects": 11.9}, "with boundaries that limit free paths to 20 nm, at 300 K": {"pure": 6.33, "with_defects": 4.35}, "with boundaries that limit free paths to 100 nm, at 300 K": {"pure": 17.9, "with_defects": 8.38}, "with boundaries that limit free paths to 1000 nm, at 300 K": {"pure": 42.6, "with_defects": 13.3}}, "below_which_half_of_the_heat_is_carried_by_relaxation_times_at_300_K": {"frequency_THz": {"pure": 1.9}, "free_path_nm": {"pure": 350}}, "mean_scattering_rates_of_phonons_at_300_K_per_ns": {"0.5 THz": {"by_the_defects": 0.48, "by_their_mass_alone": 7.3e-05, "by_their_bonds_alone": 0.48, "in_the_pure_crystal": 1.5}, "1 THz": {"by_the_defects": 15, "by_their_mass_alone": 0.0015, "by_their_bonds_alone": 15, "in_the_pure_crystal": 2.8}, "1.5 THz": {"by_the_defects": 190, "by_their_mass_alone": 0.016, "by_their_bonds_alone": 190, "in_the_pure_crystal": 8.6}, "2 THz": {"by_the_defects": 70, "by_their_mass_alone": 0.084, "by_their_bonds_alone": 70, "in_the_pure_crystal": 19}, "3 THz": {"by_the_defects": 46, "by_their_mass_alone": 0.089, "by_their_bonds_alone": 46, "in_the_pure_crystal": 14}}}, "lowest_resonance": "none up to 3.7 THz, below which over 90% of the pure crystal's heat is carried", "the_guest's_neighbours": [{"to": "3 Sb", "distance_Å": 2.72, "stretching_constant_eV_per_Å2": 2.9}, {"to": "1 Sb", "distance_Å": 2.74, "stretching_constant_eV_per_Å2": 2.7}], "Al's_neighbours_in_the_pure_crystal": [{"to": "4 Sb", "distance_Å": 2.68, "stretching_constant_eV_per_Å2": 5.0}], "principal_stiffnesses_against_moving_that_atom_alone_eV_per_Å2": {"P": [6.3, 6.4, 6.4], "Al in the pure crystal": [8.2, 8.2, 8.2]}}}, "structure": {"host": {"cell_in_Å": {"r²SCAN": {"a": 6.184}, "PBEsol": {"a": 6.169}}, "sites_in_r²SCAN": [["Al", "4a", 0.0, 0.0, 0.0], ["Sb", "4c", 0.25, 0.25, 0.25]], "starting_structure": "a measured one from the Crystallography Open Database"}, "the_guest's_place_in_r²SCAN_as_fractions_of_the_cell": [0.0, 0.0, 0.0], "nearby_atoms_in_r²SCAN_in_Å_from_the_guest_with_x_along_a_and_y_in_the_plane_of_a_and_b": [["P", 0.0, 0.0, 0.0], ["Sb", 1.56, 1.58, 1.58], ["Sb", -1.58, -1.56, 1.58], ["Sb", -1.58, 1.58, -1.56], ["Sb", 1.58, -1.58, -1.58], ["Al", 3.09, 3.09, -0.01], ["Al", -3.09, -3.09, -0.01], ["Al", -3.09, -0.01, -3.09], ["Al", 0.01, 3.09, -3.09], ["Al", 3.09, -0.01, 3.09], ["Al", 0.01, -3.09, 3.09], ["Al", 3.1, -3.1, 0.0], ["Al", 0.0, -3.1, -3.1], ["Al", 3.1, 0.0, -3.1], ["Al", -3.1, 3.1, 0.02], ["Al", -3.1, 0.02, 3.1], ["Al", -0.02, 3.1, 3.1]]}, "notes": {"on all the methods": ["These values are for this defect alone, spread at random, with no clusters or precipitates. The higher concentrations may be far more than the crystal can dissolve.", "In r²SCAN the defect has less symmetry in the small supercell than in the large one. So where HSE06 and PBEsol split neighbours or stiffnesses that are alike in r²SCAN, that's probably their small supercell's doing.", "Spin–orbit coupling is left out.", "In r²SCAN, the added resistivity at 1e20 per cm³ changes by 1.2% without the finest mesh of wavevectors, by relaxation times, and by 6.5% if the second neighbours' own force constants come from the strain alone.", "In the small supercell, one k-point leaves a force of up to 0.28 eV/Å in r²SCAN on the structure that was relaxed with several. So the defect feels its periodic images strongly there, and the other methods' differences from r²SCAN are less sure.", "The pure crystal's own force constants and scattering rates were calculated once beforehand, in 218 core-hours, which the runs below leave out."], "on r²SCAN": ["Left free, it lost some of the symmetry of r²SCAN's structure in the small supercell, but gained only 9 meV by that. The single k-point lacks that symmetry too and is the likely cause, so it was relaxed again with the symmetry held, and that is the structure used."]}, "run_times": ["r²SCAN relaxation in VASP, 10 runs (64 to 216 atoms): 627 to 1,902 s each on 32 vCPUs (AMD EPYC, Intel Xeon).", "r²SCAN relaxation in VASP (64 atoms): 82 s on 16 vCPUs (AMD EPYC).", "r²SCAN force constants in VASP (64 atoms): 1,891 s on 16 vCPUs (AMD EPYC).", "the change in the force constants, and the supercell's stability, 5 runs: 1 to 3 s each on 4 vCPUs (AMD EPYC, Intel Xeon).", "r²SCAN force constants in VASP, 3 runs (216 atoms): 1,702 to 2,643 s each on 32 vCPUs (AMD EPYC, Intel Xeon).", "the T-matrix, and the Boltzmann equation in phono3py, 3 runs: 281 to 298 s each on 16 vCPUs (AMD EPYC, Intel Xeon).", "the scattering's phase shifts, for any resonances, 3 runs: 91 to 116 s each on 16 vCPUs (AMD EPYC).", "HSE06 relaxation in VASP, 2 runs (64 atoms): 763 to 865 s each on 16 vCPUs (AMD EPYC, Intel Xeon).", "HSE06 force constants in VASP (64 atoms): 1,645 s on 16 vCPUs (AMD EPYC).", "PBEsol relaxation in VASP, 2 runs (64 atoms): 116 to 337 s each on 16 vCPUs (AMD EPYC).", "PBEsol force constants in VASP, 2 runs (64 atoms): 208 to 277 s each on 16 vCPUs (AMD EPYC, Intel Xeon)."]}